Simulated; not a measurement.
{"formula": "Ag4AsSe3", "space_group": "Cc", "property": "band gap", "method": {"name": "HSE06, without phonons or spin–orbit coupling", "program": "dft", "known_error": "In our tests HSE06 closed several narrow gaps, of up to 0.3 eV, and an optical one of 0.75 eV. A zero can also be false where the real crystal has a lower symmetry."}, "notes": ["The calculation keeps the crystal's symmetry, so it could miss a gap that needs orbitals or charges to order, or atoms to pair.", "The remaining notes are on the crystal's structure and ground state.", "r²SCAN puts Cu's and Ag's filled d levels too high, so such a compound's gap is typically 0.6 to 1.1 eV too narrow, and can close."], "caution": "The crystal's structure or ground state is in some doubt; see the notes after the results.", "values": {"band_gap_eV": 0.0}, "structure": {"cell": {"a": 13.379, "b": 6.366, "c": 8.858, "beta": 90.25}, "sites": [["Ag", "4a", 0, 0.1297, 0], ["Ag", "4a", 0.1058, 0.1299, 0.2764], ["Ag", "4a", 0.1257, 0.3259, 0.7228], ["Ag", "4a", 0.2747, 0.3151, 0.1234], ["As", "4a", 0.4013, 0.1652, 0.7208], ["Se", "4a", 0.0201, 0.4579, 0.4055], ["Se", "4a", 0.1889, 0.0398, 0.5398], ["Se", "4a", 0.3394, 0.4693, 0.8539]], "relaxed_in": "r²SCAN", "starting_structure": "a calculated one from the Alexandria database"}, "ground_state": {"method": "r²SCAN", "program": "dft", "energy_above_hull_meV_per_atom": 90, "band_gap_eV": 0.0, "magnetic_order": "none"}, "notes_on_the_results": {"notes": ["The valence and conduction bands overlap, by at least 0.41 eV.", "The remaining notes are on the crystal's structure and ground state.", "The crystal's relaxation moved far from the starting structure."]}, "run_times": {"this_property": ["HSE06 single point with band energies (16 atoms, 50 k-points, bands at 12 k-points): 55 s on 32 vCPUs (AMD EPYC).", "HSE06 single point (16 atoms, 50 k-points): 31 s on 32 vCPUs (AMD EPYC).", "Together these used 46 vCPU-minutes."]}}